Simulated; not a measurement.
{"formula": "Sr5Pt2Sn", "space_group": "I4/mcm", "property": "Bader charges", "method": {"name": "r²SCAN, with Bader's analysis of the density", "program": "our DFT code", "known_error": "In our tests on over 100 crystals, our DFT code's and VASP's mean charges of an element differed by 0.01 e in the median, and by about 0.3 e at most, in perchlorates, where our DFT code's match a calculation with all the electrons."}, "notes": ["A Bader charge is not an oxidation state: in a salt it's usually smaller, and in an alloy it also counts how the atoms share the space.", "Our own script averages the atoms' charges, and gives any maximum of the density on a bond between two like atoms of a non-metal or metalloid to those atoms.", "Electrons between the atoms, as in an electride, count as an atom's unless the density has a maximum there.", "The values leave out spin–orbit coupling."], "values": {"mean_charges_e": {"Sr": 1.24, "Pt": -1.88, "Sn": -2.46}, "mean_basin_volumes_Å3": {"Sr": 23.4, "Pt": 39.6, "Sn": 65.0}}, "structure": {"cell": {"a": 8.253, "c": 15.346}, "sites": [["Sr", "4c", 0, 0, 0], ["Sr", "16l", 0.1725, 0.6725, 0.1343], ["Pt", "8h", 0.3807, 0.8807, 0], ["Sn", "4a", 0, 0, 0.25]], "relaxed_in": "r²SCAN", "starting_structure": "a calculated one from the Alexandria database"}, "ground_state": {"method": "r²SCAN", "program": "our DFT code", "energy_above_hull_meV_per_atom": 0, "magnetic_order": "none"}, "run_times": {"this_property": ["Our DFT code, r²SCAN single point with Bader charges (16 atoms, 200 k-points): 15 s on 16 vCPUs (AMD EPYC)."]}}